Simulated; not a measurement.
{"material": "ZrO2 with Sc on 6.25% of the cation sites and compensating vacancies on 1.56% of the O sites, as a (111) film at -1% biaxial strain", "series": ["Fluorite oxides with 2 Sc on cation sites and 1 anion vacancy, in a cell of 32 formula units, as a (111) film at -1% strain: the host changes", "ZrO2 with 2 X on cation sites and 1 anion vacancy, in a cell of 32 formula units, as a (111) film at -1% strain: the element X changes", "ZrO2 with 2 Sc on cation sites and 1 anion vacancy, in a cell of 32 formula units, as a (111) film: the strain changes"], "method": "Plane-wave PAW DFT in our DFT code, with static nuclei, in a neutral periodic cell of 32 formula units, Zr30Sc2O63. Structures were searched with the learned potential PET-MAD, which also proposed the steps, and relaxed on r²SCAN+rVV10's forces at the k-point (¼, ¼, ¼). Values in r²SCAN, PBEsol and LDA are each relaxed again in that functional, on its own lattice, and HSE06's are single points on the r²SCAN+rVV10 structures. Energies, gaps and charges are taken on four k-points that include Γ, after a search for lower electronic states, which also tries spin in the main method, and in the others if the gap is narrow. A gap is between the last filled and the first empty level there, a defect's included. The smooth cutoff is centred at 570 eV, or 510 eV in HSE06. The film is a bulk cell with no surfaces, whose plane is held at this strain from the same composition's stress-free polar phase (positive is tensile). It can stretch and shear out of that plane. The polar phase's long axis is a, its polar and spacer layers alternate along b, and its polar axis is c. Space groups are those of the pure oxides. The starting state was tested for a plateau by relaxing its atoms further, towards 0.001 eV/Å, and then its cell if they moved, and any fall of over 0.5 meV per formula unit was kept. The reversed states and any minimum on a route weren't tested so. The cations are in one fixed quasi-random arrangement. Coordinations are Hoppe's effective ones, with their weighted bond lengths. The dopants' and vacancies' sites aren't searched again in the reversed state, so it can differ in energy. Uniform reversal is a climbing elastic band on which the rows of anions along c are held in step, as is the ions' net shift along a and b. The atoms are otherwise free. A barrier is its top over the starting state. That top wasn't tested for a second unstable direction, so a lower way may lie beside it. The polarisation is half the charge that a reversal moves along c, by Berry phases. Those phases, and the images' and the reversed state's energies, are at (¼, ¼, ¼). The steepest slope is the field along c at which the band's own path would run downhill throughout. Nothing is relaxed in a field, so it only estimates the intrinsic coercive field. Real films switch by nuclei and moving walls, at lower fields. The free path holds no atoms, and its barrier depends on the cell's size. It was searched with PET-MAD, on which its way between the saddles rests. The other methods have only the saddle that is highest in the main one.", "known_errors": ["The checks against measurements give mean differences, for r²SCAN+rVV10 unless another method is named. Our marks were set beforehand. A value's is in brackets, and changes between compositions or stresses have to be within 50% of their size, with 80% going the right way.", "The polarisation by the tetragonal route, against spontaneous ones inferred from Y-doped HfO2 films: 12% off on 3 values (mark 20%). This met our marks.", "That polarisation, against √3 times the remanent one of (111) HfO2 films with Ce, Y or Zr: 2.1 times as large on 5 values (mark 20%); the changes are 46% off; 2 of 2 go the right way. This missed our marks. A remanent value counts only the part of a film that is polar and switches.", "The steepest slope of a uniform reversal's energy against its polarisation, on the route where it's least, against the coercive fields along c of (111) HfO2 films with Ce, Y or Zr: 7.7 times as large on 5 values (mark 50%). This missed our marks. Films switch by nuclei and moving walls.", "Barriers have no measured values. Other dopants weren't checked, nor the effects of vacancies or strain.", "VASP's r²SCAN+rVV10 differs by 4% on 22 barriers (of 74 meV per formula unit on average).", "In undoped crystals, on 24 barriers (of 106 meV per formula unit on average), the differences from the RPA are 5% for r²SCAN+rVV10, 7% for r²SCAN, 5% for PBEsol, 9% for LDA and 12% for HSE06.", "The free path is searched twice, the second time harder, and the lower sound one is kept. ", "Our DFT code warns that the Berry phases' mesh is coarse, but 2×2×4 k-points changed 15 polarisations by 0.3% at most.", "Another quasi-random arrangement of the dopants changed 48 uniform barriers by 11% on average, and 37 meV per formula unit at most."], "doubts": ["Some of these results are doubtful; see the notes after them."], "starting_state": {"r²SCAN+rVV10": {"a_b_c_A": [5.235, 5.037, 5.086], "angles_deg": [89.2, 89.2, 89.4], "volume_per_cation_site_A3": 33.52, "by_element": {"Sc": {"coordination": 6.3, "bond_A": 2.133, "bader_charge_e": 2.11}, "Zr": {"coordination": 6.7, "bond_A": 2.137, "bader_charge_e": 2.69}, "O": {"coordination": 3.4, "bond_A": 2.135, "bader_charge_e": -1.35}}, "mean_anion_shifts_from_fluorite_A": {"tetragonal_along_a": 0.34, "polar_along_c": 0.279, "antipolar_along_c": 0.273}, "mean_stress_in_the_plane_GPa": -3.7}, "gap_eV": {"r²SCAN+rVV10": 3.77, "HSE06": 4.9}}, "uniform_reversal": {"by the tetragonal structure": {"motion": "The threefold oxygens go back through their fluorite sites, and the same layers end polar.", "barrier_meV_per_formula_unit": {"r²SCAN+rVV10": 28.4, "r²SCAN": 28.4, "PBEsol": 28.1, "HSE06": 27.6}, "polarisation_uC_per_cm2": {"r²SCAN+rVV10": 51.4, "r²SCAN": 49.7, "PBEsol": 52.1, "LDA": 53.5}, "steepest_slope_as_a_field_there_and_back_MV_per_cm": {"r²SCAN+rVV10": [8.5, 7.3], "r²SCAN": [8.5, 7.2], "PBEsol": [8.4, 7.2], "LDA": [8.2, 8.7]}, "reversed_state's_energy_meV_per_formula_unit": {"r²SCAN+rVV10": 2.8, "r²SCAN": 2.8, "PBEsol": 2.6, "LDA": 2.3}, "r²SCAN+rVV10": {"tetragonal_minimum": "yes", "polarisation_normal_to_the_film_uC_per_cm2": 30.2, "anions'_mean_travel_against_the_cations_A": 0.553, "effective_charge_of_an_anion_over_that_travel_e": -1.98, "images": {"charge_switched_uC_per_cm2": [0.0, 6.9, 14.5, 24.8, 30.6, 39.6, 51.3, 62.2, 71.6, 78.4, 88.6, 95.9, 102.8], "energy_meV_per_formula_unit": [0.0, 5.9, 19.1, 28.4, 25.9, 15.9, 7.5, 14.8, 24.3, 26.9, 18.9, 8.1, 2.8], "largest_force_left_eV_per_A": 0.04}}, "top": {"r²SCAN+rVV10": {"a_b_c_A": [5.216, 5.06, 5.089], "angles_deg": [88.9, 89.4, 89.4], "volume_per_cation_site_A3": 33.57, "by_element": {"Sc": {"coordination": 6.0, "bond_A": 2.128, "bader_charge_e": 2.12}, "Zr": {"coordination": 6.4, "bond_A": 2.133, "bader_charge_e": 2.69}, "O": {"coordination": 3.3, "bond_A": 2.133, "bader_charge_e": -1.35}}, "mean_anion_shifts_from_fluorite_A": {"tetragonal_along_a": 0.286, "polar_along_c": 0.137, "antipolar_along_c": 0.107}, "mean_stress_in_the_plane_GPa": -3.1}, "gap_eV": {"r²SCAN+rVV10": 4.19, "HSE06": 5.3}}}, "with the layers changing roles": {"motion": "The spacer layers turn polar as the polar ones turn into spacers. Halfway is the Pbcn structure, or the tetragonal one where the antipolar shift vanishes.", "barrier_meV_per_formula_unit": {"r²SCAN+rVV10": 38.7, "r²SCAN": 37.6, "PBEsol": 37.8, "HSE06": 36.7}, "polarisation_uC_per_cm2": {"r²SCAN+rVV10": 52.3, "r²SCAN": 50.2, "PBEsol": 52.5, "LDA": 54.0}, "steepest_slope_as_a_field_there_and_back_MV_per_cm": {"r²SCAN+rVV10": [8.3, 7.3], "r²SCAN": [8.4, 7.0], "PBEsol": [8.4, 6.9], "LDA": [10.5, 8.3]}, "reversed_state's_energy_meV_per_formula_unit": {"r²SCAN+rVV10": 15.3, "r²SCAN": 15.5, "PBEsol": 16.4, "LDA": 17.3}, "antipolar_shift_near_halfway_A": {"r²SCAN+rVV10": 0.01, "r²SCAN": 0.01, "PBEsol": 0.01, "LDA": 0.01}, "r²SCAN+rVV10": {"polarisation_normal_to_the_film_uC_per_cm2": 30.8, "anions'_mean_travel_against_the_cations_A": 0.563, "effective_charge_of_an_anion_over_that_travel_e": -1.97, "images": {"charge_switched_uC_per_cm2": [0.0, 4.8, 9.7, 14.7, 20.0, 25.7, 32.2, 39.0, 46.9, 58.6, 65.7, 72.4, 80.3, 84.3, 89.6, 94.6, 99.6, 104.6], "energy_meV_per_formula_unit": [0.0, 3.0, 10.3, 19.0, 25.9, 28.3, 25.1, 17.5, 9.9, 12.4, 23.0, 33.1, 38.8, 37.7, 32.1, 24.5, 18.1, 15.3], "largest_force_left_eV_per_A": 0.06}}, "top": {"r²SCAN+rVV10": {"a_b_c_A": [5.22, 5.072, 5.073], "angles_deg": [89.0, 89.5, 89.2], "volume_per_cation_site_A3": 33.56, "by_element": {"Sc": {"coordination": 6.0, "bond_A": 2.122, "bader_charge_e": 2.12}, "Zr": {"coordination": 6.4, "bond_A": 2.13, "bader_charge_e": 2.69}, "O": {"coordination": 3.3, "bond_A": 2.131, "bader_charge_e": -1.35}}, "mean_anion_shifts_from_fluorite_A": {"tetragonal_along_a": 0.292, "polar_along_c": -0.145, "antipolar_along_c": 0.12}, "mean_stress_in_the_plane_GPa": -3.8}, "gap_eV": {"r²SCAN+rVV10": 4.2, "HSE06": 5.31}}}, "across the cation planes": {"motion": "The threefold oxygens go on through a plane of cations, by the Pbcm structure. That moves charge the opposite way to the other two routes.", "barrier_meV_per_formula_unit": {"r²SCAN+rVV10": 128.5, "r²SCAN": 138.9, "PBEsol": 131.5, "LDA": 130.7, "HSE06": 158.2}, "polarisation_uC_per_cm2": {"r²SCAN+rVV10": 65.6, "r²SCAN": 66.7, "PBEsol": 65.4, "LDA": 65.8}, "steepest_slope_as_a_field_there_and_back_MV_per_cm": {"r²SCAN+rVV10": [14.6, 13.9], "r²SCAN": [15.3, 14.7], "PBEsol": [15.0, 14.3], "LDA": [15.6, 14.8]}, "reversed_state's_energy_meV_per_formula_unit": {"r²SCAN+rVV10": 4.1, "r²SCAN": 4.0, "PBEsol": 4.1, "LDA": 4.2}, "r²SCAN+rVV10": {"polarisation_normal_to_the_film_uC_per_cm2": 38.6, "anions'_mean_travel_against_the_cations_A": 0.695, "effective_charge_of_an_anion_over_that_travel_e": -2.01, "images": {"charge_switched_uC_per_cm2": [0.0, 7.7, 17.8, 31.0, 47.3, 65.9, 83.5, 99.6, 113.2, 123.5, 131.1], "energy_meV_per_formula_unit": [0.0, 7.2, 32.0, 71.8, 110.7, 128.5, 111.4, 71.9, 33.0, 10.3, 4.1], "largest_force_left_eV_per_A": 0.07}}, "top": {"r²SCAN+rVV10": {"a_b_c_A": [5.263, 5.0, 5.015], "angles_deg": [90.4, 89.7, 89.5], "volume_per_cation_site_A3": 32.99, "by_element": {"Sc": {"coordination": 5.4, "bond_A": 2.082, "bader_charge_e": 2.1}, "Zr": {"coordination": 6.1, "bond_A": 2.121, "bader_charge_e": 2.67}, "O": {"coordination": 3.1, "bond_A": 2.106, "bader_charge_e": -1.34}}, "mean_anion_shifts_from_fluorite_A": {"tetragonal_along_a": 0.355, "polar_along_c": 0.619, "antipolar_along_c": 0.619}, "mean_stress_in_the_plane_GPa": -2.1}, "gap_eV": {"r²SCAN+rVV10": 3.65, "HSE06": 4.74}}}}, "easiest_uniform_route": {"r²SCAN+rVV10": "by the tetragonal structure", "r²SCAN": "by the tetragonal structure", "PBEsol": "by the tetragonal structure", "HSE06": "by the tetragonal structure"}, "lowest_free_path_found": {"search": "PET-MAD relaxed 14 paths, towards 3 reversed states. The one that was kept, by its r²SCAN+rVV10 top, began as the route by the tetragonal structure, taken as a moving front. It has 2 high summits in PET-MAD, of which r²SCAN+rVV10 refined 1.", "barrier_meV_per_formula_unit": {"r²SCAN+rVV10": 24.9, "r²SCAN": 25.3, "PBEsol": 24.4, "LDA": 19.6, "HSE06": 24.8}, "note": "Its rows of oxygen are in step at its top, as at a saddle of uniform reversal, though a single atom can lead the motion there. That top is lower than the bands above found.", "r²SCAN+rVV10": {"barrier_eV_per_cell": 0.8, "rows_of_oxygen_at_the_top": {"under a fifth of the way": 1, "on their way": 7, "over four fifths of the way": 0}}, "top": {"r²SCAN+rVV10": {"a_b_c_A": [5.208, 5.067, 5.095], "angles_deg": [88.8, 89.4, 89.4], "volume_per_cation_site_A3": 33.6, "by_element": {"Sc": {"coordination": 6.1, "bond_A": 2.137, "bader_charge_e": 2.12}, "Zr": {"coordination": 6.5, "bond_A": 2.135, "bader_charge_e": 2.69}, "O": {"coordination": 3.3, "bond_A": 2.136, "bader_charge_e": -1.35}}, "mean_anion_shifts_from_fluorite_A": {"tetragonal_along_a": 0.286, "polar_along_c": 0.14, "antipolar_along_c": 0.106}, "mean_stress_in_the_plane_GPa": -2.5}, "gap_eV": {"r²SCAN+rVV10": 4.23, "HSE06": 5.35}}}, "changes": {"from": "ZrO2 with Sc on 6.25% of the cation sites and compensating vacancies on 1.56% of the O sites, as a (111) film at 0% biaxial strain", "the barrier to uniform reversal by the tetragonal structure, in meV per formula unit": {"r²SCAN+rVV10": -1.9, "r²SCAN": -2.1, "PBEsol": -2.1, "LDA": -2.0, "HSE06": -3.3, "methods_agree_on_the_sign": "too close to tell"}, "the barrier to uniform reversal with the layers changing roles, in meV per formula unit": {"r²SCAN+rVV10": 2.9, "r²SCAN": 2.5, "PBEsol": 2.3, "HSE06": 2.2, "methods_agree_on_the_sign": "yes"}, "the barrier to uniform reversal across the cation planes, in meV per formula unit": {"r²SCAN+rVV10": -6.6, "r²SCAN": -5.9, "PBEsol": -5.7, "LDA": -7.0, "HSE06": -5.6, "methods_agree_on_the_sign": "yes"}, "the barrier on the lowest free path found, in meV per formula unit": {"r²SCAN+rVV10": -3.3, "r²SCAN": -3.5, "PBEsol": -3.7, "LDA": -3.9, "HSE06": -4.3, "methods_agree_on_the_sign": "yes"}, "the polarisation that reverses by the tetragonal structure, in μC/cm²": {"r²SCAN+rVV10": 1.8, "r²SCAN": 1.9, "PBEsol": 1.8, "LDA": 1.6, "methods_agree_on_the_sign": "yes"}, "the polarisation that reverses across the cation planes, in μC/cm²": {"r²SCAN+rVV10": -0.7, "r²SCAN": -0.9, "PBEsol": -0.8, "LDA": -0.6, "methods_agree_on_the_sign": "yes"}}, "r²SCAN+rVV10_structure_at_the_top_by_the_tetragonal_structure": {"cell_A": [[10.43, 0.101, 0.092], [0.015, 10.12, 0.092], [0.015, 0.101, 10.177]], "fractional_positions": {"Sc": "0.0103 0.0009 0.0104; 0.2320 0.5202 0.2747", "Zr": "0.0085 0.0050 0.5068; 0.9924 0.2440 0.2527; 0.9927 0.2477 0.7595; 0.0129 0.5011 0.0117; 0.0043 0.5023 0.5082; 0.9899 0.7449 0.2531; 0.9931 0.7499 0.7617; 0.2425 0.0064 0.2590; 0.2409 0.0052 0.7568; 0.2454 0.2374 0.9987; 0.2583 0.2493 0.5060; 0.2411 0.5085 0.7564; 0.2546 0.7463 0.0109; 0.2577 0.7504 0.5107; 0.5049 0.0049 0.0128; 0.5058 0.9974 0.5131; 0.5063 0.2408 0.2709; 0.4922 0.2475 0.7620; 0.5106 0.5091 0.0041; 0.5027 0.5027 0.5064; 0.4885 0.7413 0.2560; 0.4909 0.7474 0.7578; 0.7466 0.0009 0.2598; 0.7457 0.0059 0.7635; 0.7605 0.2445 0.0084; 0.7617 0.2443 0.5108; 0.7398 0.5054 0.2595; 0.7438 0.5079 0.7570; 0.7614 0.7468 0.0053; 0.7612 0.7492 0.5121", "O": "0.1418 0.1284 0.1349; 0.1085 0.1395 0.3853; 0.1445 0.1378 0.6352; 0.1094 0.1349 0.8854; 0.1146 0.3782 0.1511; 0.1590 0.3957 0.4144; 0.0848 0.3956 0.6611; 0.1621 0.3894 0.9013; 0.1367 0.6345 0.1372; 0.1042 0.6397 0.3893; 0.1436 0.6389 0.6383; 0.1073 0.6325 0.8886; 0.0892 0.8879 0.1602; 0.1674 0.8986 0.4114; 0.0898 0.8924 0.6567; 0.1630 0.8862 0.9028; 0.3904 0.1464 0.1348; 0.3601 0.1167 0.3858; 0.3970 0.1206 0.6361; 0.3554 0.1116 0.8845; 0.4039 0.3671 0.3914; 0.3376 0.3624 0.6572; 0.4097 0.3550 0.9283; 0.3876 0.6054 0.1392; 0.3541 0.6219 0.3902; 0.3936 0.6183 0.6371; 0.3570 0.6161 0.8862; 0.3390 0.8654 0.1547; 0.4161 0.8593 0.4075; 0.3427 0.8656 0.6551; 0.4165 0.8573 0.9121; 0.6459 0.1354 0.1423; 0.6116 0.1284 0.3947; 0.6455 0.1382 0.6440; 0.6046 0.1383 0.8933; 0.5734 0.3933 0.1601; 0.6560 0.3810 0.4041; 0.5838 0.3940 0.6603; 0.6640 0.3936 0.9088; 0.6403 0.6354 0.1336; 0.6029 0.6284 0.3828; 0.6424 0.6338 0.6323; 0.6109 0.6396 0.8827; 0.5829 0.8952 0.1638; 0.6646 0.8877 0.4090; 0.5921 0.8897 0.6598; 0.6620 0.8963 0.9134; 0.8941 0.1135 0.1374; 0.8587 0.1150 0.3874; 0.8966 0.1186 0.6368; 0.8559 0.1192 0.8848; 0.8383 0.3598 0.1585; 0.9121 0.3596 0.4049; 0.8370 0.3630 0.6559; 0.9163 0.3579 0.9125; 0.8917 0.6101 0.1372; 0.8514 0.6143 0.3879; 0.8950 0.6198 0.6388; 0.8584 0.6135 0.8870; 0.8321 0.8518 0.1622; 0.9174 0.8595 0.4088; 0.8396 0.8631 0.6588; 0.9113 0.8594 0.9097"}}, "notes_on_the_results": {"doubts": ["The free path reaches the same state as the route by the tetragonal structure over a lower top whose rows are also in step, so that band's barrier may be only an upper bound. The rest of the free path needn't be uniform, though."]}, "run_times": ["tighter r²SCAN+rVV10 relaxations of the phases in our DFT code, 6 runs (95 atoms): 49 to 95 s each on 8 vCPUs (AMD EPYC, Intel Xeon).", "one route's r²SCAN+rVV10 relaxations and elastic bands in our DFT code, with starts and steps from PET-MAD, 3 runs (95 atoms): 692 to 2,141 s each on 8 vCPUs (AMD EPYC, Intel Xeon).", "a search for paths with PET-MAD, and its r²SCAN+rVV10 saddles in our DFT code, 2 runs (95 atoms): 1,208 to 1,917 s each on 16 vCPUs (Intel Xeon).", "r²SCAN+rVV10 single points in our DFT code, with a search for lower electronic states and Bader charges (95 atoms): 1,613 s on 8 vCPUs (AMD EPYC).", "the phases, bands and saddle relaxed again in r²SCAN, in our DFT code, with steps from PET-MAD (95 atoms): 1,863 s on 8 vCPUs (AMD EPYC).", "tighter r²SCAN relaxations of the phases in our DFT code (95 atoms): 352 s on 8 vCPUs (Intel Xeon).", "r²SCAN single points in our DFT code, with a search for lower electronic states (95 atoms): 977 s on 8 vCPUs (Intel Xeon).", "the phases, bands and saddle relaxed again in PBEsol, in our DFT code, with steps from PET-MAD (95 atoms): 1,444 s on 8 vCPUs (AMD EPYC).", "tighter PBEsol relaxations of the phases in our DFT code (95 atoms): 306 s on 8 vCPUs (Intel Xeon).", "PBEsol single points in our DFT code, with a search for lower electronic states (95 atoms): 261 s on 8 vCPUs (Intel Xeon).", "the phases, bands and saddle relaxed again in LDA, in our DFT code, with steps from PET-MAD (95 atoms): 1,543 s on 8 vCPUs (AMD EPYC).", "tighter LDA relaxations of the phases in our DFT code (95 atoms): 128 s on 8 vCPUs (Intel Xeon).", "LDA single points in our DFT code, with a search for lower electronic states (95 atoms): 224 s on 8 vCPUs (Intel Xeon).", "HSE06 single points in our DFT code, with a search for lower electronic states (95 atoms): 1,398 s on 16 vCPUs (AMD EPYC).", "r²SCAN+rVV10 single points in our DFT code, with a search for lower electronic states and Berry phases (95 atoms): 4,035 s on 8 vCPUs (Intel Xeon).", "r²SCAN single points in our DFT code, with a search for lower electronic states and Berry phases (95 atoms): 3,125 s on 8 vCPUs (Intel Xeon).", "PBEsol single points in our DFT code, with a search for lower electronic states and Berry phases (95 atoms): 662 s on 8 vCPUs (Intel Xeon).", "LDA single points in our DFT code, with a search for lower electronic states and Berry phases (95 atoms): 1,156 s on 8 vCPUs (Intel Xeon)."]}